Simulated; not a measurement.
{"formula": "Zn4SeS3", "space_group": "R3m", "property": "point defect", "of": {"defect": "N on Se's site"}, "method": {"name": "HSE06 supercell at one k-point, with the atoms held where r²SCAN left them after a search in PBEsol, and corrected for its size", "program": "VASP 6.6.1, with our DFT code for the band gap and the permittivities, and pydefect 0.10.1 for the correction", "known_error": "Only two deep acceptors' levels were checked, which were 0.06 and 0.13 eV deeper than measured."}, "notes": ["Charges from +1 to −1 were calculated, in a supercell of 56 atoms whose images lie 10.2 Å apart. There, at one mean-value k-point, away from Γ, VASP relaxed six defect structures with PBEsol, and then, with r²SCAN, the best at each charge that the defect held. A relaxation stops, often at its first step in the second functional, once it is predicted to gain under 4 meV more in the first or 8 meV in the second, and that gain is counted. One that runs out of steps may have up to 50 meV left. The size correction (after Kumagai and Oba) uses a static permittivity of 8.8.", "Only the nearest neighbours are listed, so longer bonds may be left out.", "The remaining notes are on the crystal's structure and ground state.", "The gap in r²SCAN is typically 20 to 30% too narrow, by our tests."], "caution": "Some of these results are doubtful; see the notes after them.", "values": {"host_band_gap_eV": 2.72, "stable_charges": [0, -1], "transition_levels": [{"charges": "0/-1", "above_valence_band_eV": null, "below_conduction_band_eV": null}]}, "structure": {"cell": {"a": 3.859, "c": 37.837}, "sites": [["Zn", "3a", 0, 0, 0], ["Zn", "3a", 0, 0, 0.2445], ["Zn", "3a", 0, 0, 0.4963], ["Zn", "3a", 0, 0, 0.748], ["Se", "3a", 0, 0, 0.3092], ["S", "3a", 0, 0, 0.0615], ["S", "3a", 0, 0, 0.558], ["S", "3a", 0, 0, 0.8097]], "relaxed_in": "r²SCAN", "starting_structure": "a calculated one from the Alexandria database"}, "ground_state": {"method": "r²SCAN", "program": "our DFT code", "energy_above_hull_meV_per_atom": 10, "magnetic_order": "none"}, "notes_on_the_results": {"notes": ["VASP then ran HSE06 on two of the defect's structures and on the perfect cell, with the atoms held. Those are the states that were stable in r²SCAN or might become so, and the hybrid hasn't tested any other charge. The valence-band top is the perfect cell's highest level, moved by r²SCAN's step from its k-point to the true top, and the gap of 2.7 eV is HSE06's by our DFT code.", "A carrier is widely spread in the hybrid. In so small a cell its exchange with itself and the size correction then make its level too deep, so that isn't settled. In our tests such acceptors came out 0.15 to 0.35 eV deeper than measured.", "As the Fermi level rises through the gap, the defect's charge goes from 0 to −1. (0/−1) isn't settled, and came out 0.20 eV above the valence-band top and 2.52 eV below the conduction-band bottom. No positive state was found to be stable in the gap.", "Counting from the valence-band top, the study from r²SCAN's energies, in the same gap, has (0/−1) shallow, about 0.13 eV from the valence-band top by a hydrogen-like model.", "At a charge of −1, it has 4 Zn at 1.95 Å, where Se had 4 Zn at 2.41 to 2.45 Å. At a charge of 0, with one unpaired electron and 84% of the atoms' spin on one N and six Se, it has 4 Zn at 1.95 to 1.98 Å, where Se had 4 Zn at 2.41 to 2.45 Å.", "At a charge of 0 a carrier has a wide orbital, which in so small a cell gains up to 0.11 eV too much by exchange with itself, so it may be bound that much less.", "HSE06 often makes so wide a gap too narrow, by a few tenths of an eV or, in the widest, by over 2 eV, so levels may lie further from one edge or both than is given, and one just inside the true gap may be missed."]}, "run_times": {"this_property": ["Our DFT code, r²SCAN single point (8 atoms, 100 k-points): 6 s on 4 vCPUs (AMD EPYC).", "Our DFT code, HSE06 single point (8 atoms, 100 k-points): 10 min on 16 vCPUs (AMD EPYC).", "Our DFT code, r²SCAN single point with band energies (8 atoms, 128 k-points, bands at 4 k-points): 7 s on 4 vCPUs (Intel Xeon 6975P-C).", "Our DFT code, r²SCAN DFPT Γ-point phonons, permittivity and Born charges with their ground state (8 atoms, 98 k-points, 392-point k-mesh for the density and further k-points of its own for the field's response): 34 s on 16 vCPUs (AMD EPYC).", "pydefect, finite-size charge corrections, 7 runs: 2 to 4 s each on 4 vCPUs, summing to 22 s.", "Its runs, timed or not, include those on the perfect crystal, and the semilocal search for the defect's structures."]}}